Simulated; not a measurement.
{"formula": "Ba2CoGe2O7", "space_group": "P-42_1m", "property": "electric field gradients and quadrupole couplings", "method": {"name": "r²SCAN+U (U = 2.3 eV on Co)", "program": "dft", "known_error": "In our tests on 74 crystals, none a known magnet or with a U, 83 quadrupole couplings lay typically 10% from the measured ones, but small ones can be far off, and in four salts with nearly degenerate d orbitals Fe's Mössbauer splittings were mostly 1.6 to 3 times too large."}, "notes": ["The gradients are for atoms at rest. Vzz is the tensor's principal value of largest size. A coupling is the size of eQVzz/h, for the isotope's tabulated quadrupole moment Q (Stone, IAEA, INDC(NDS)-0833, 2021). A site's number counts its element's sites in the structure's order.", "The gradients are those of the magnetic state, whose order, uneven filling of the orbitals or slight distortion can give a site a gradient or an asymmetry that the structure's symmetry forbids. Where it makes a site's atoms differ, the largest is given. An NQR line leaves out the hyperfine field of that order, which would split it.", "The remaining notes are on the crystal's structure and ground state.", "In our tests on oxides, the gap in r²SCAN with a U missed measured ones by 0.5 eV on average, and was about as often too wide as too narrow.", "r²SCAN+U can choose the wrong magnetic order, or give one to a crystal that really has none."], "caution": "The crystal's structure or ground state is in some doubt; see the notes after the results.", "values": {"sites": {"Ba": {"Vzz_1e21_V_per_m2": -8.92, "asymmetry": 0.49, "isotope": "137Ba", "quadrupole_coupling_size_MHz": 50.9, "highest_NQR_line_MHz": 26.5}, "Co": {"Vzz_1e21_V_per_m2": 5.3, "asymmetry": 0.0, "Vzz_axis": "along c", "isotope": "59Co", "quadrupole_coupling_size_MHz": 53.8, "highest_NQR_line_MHz": 11.5}, "Ge": {"Vzz_1e21_V_per_m2": 8.74, "asymmetry": 0.73, "isotope": "73Ge", "quadrupole_coupling_size_MHz": 41.4, "highest_NQR_line_MHz": 6.6}, "O1": {"Vzz_1e21_V_per_m2": 9.55, "asymmetry": 0.49, "isotope": "17O", "quadrupole_coupling_size_MHz": 5.91, "highest_NQR_line_MHz": 1.7}, "O2": {"Vzz_1e21_V_per_m2": 9.85, "asymmetry": 0.04, "isotope": "17O", "quadrupole_coupling_size_MHz": 6.1, "highest_NQR_line_MHz": 1.83}, "O3": {"Vzz_1e21_V_per_m2": 8.67, "asymmetry": 0.41, "isotope": "17O", "quadrupole_coupling_size_MHz": 5.37, "highest_NQR_line_MHz": 1.56}}}, "structure": {"cell": {"a": 8.398, "c": 5.564}, "sites": [["Ba", "4e", 0.1653, 0.6653, 0.4923], ["Co", "2a", 0, 0, 0], ["Ge", "4e", 0.3592, 0.8592, 0.0397], ["O", "2c", 0, 0.5, 0.8411], ["O", "4e", 0.3616, 0.8616, 0.7297], ["O", "8f", 0.0795, 0.1843, 0.8123]], "relaxed_in": "r²SCAN+U (U = 2.3 eV on Co)", "starting_structure": "a measured one from the Crystallography Open Database"}, "ground_state": {"method": "r²SCAN+U", "program": "dft", "energy_above_hull_meV_per_atom": 0, "magnetic_order": "antiferromagnetic"}, "notes_on_the_results": {"notes": ["By Löwdin's projections, Co's d orbitals hold 7.23 electrons, and dxy + dx²−y² − (dxz + dyz)/2 − dz² is +0.04, with z along the axis of Vzz. These counts move charge from anions to cations, so they compare only between sites with like neighbours, and to about 0.03 electron. A positive imbalance makes Vzz more positive, but uneven p orbitals, which aren't counted, often outweigh it.", "The remaining notes are on the crystal's structure and ground state.", "The electrons with a U may settle in several states, and this is the lowest that a search found in this cell."]}, "run_times": {"this_property": ["r²SCAN+U single point with electric field gradients (24 atoms, 175 k-points, spin-polarised): 42 s on 16 vCPUs (AMD EPYC).", "r²SCAN+U single point (24 atoms, 175 k-points, spin-polarised): 55 s on 16 vCPUs (AMD EPYC).", "Together these used 26 vCPU-minutes."]}}